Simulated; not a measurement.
{"material": "amorphous La₂Hf₂O₇", "defect": "Si in place of Hf", "method": "These results are calculated by density functional theory, in the hybrid HSE06 unless a key names another functional. The film is modelled by 6 periodic cells, with no surface, which were chosen from 8 for a low energy and a wide gap. First the learned potential PET-MAD-S 1.6 quenched them from the melt at about 80 K/ps, with springs to keep hot anions from pairing. r²SCAN then aged each by keeping whichever of over 100 local disturbances lowered it, and r²SCAN+rVV10 relaxed it to zero stress. Plain r²SCAN then relaxed its atoms once more. Each site is a random Hf atom of a cell. The film only relaxes about the defect, and isn't melted or annealed with it, so an impurity that was there during growth may be bonded otherwise. Our plane-wave PAW DFT code relaxed each charge at fixed volume and spin, first in r²SCAN (500 eV) from distorted starts and from the neighbouring charges' structures, and then in HSE06 (450 eV) from the best of those, at Γ. Spin–orbit coupling and zero-point motion are left out. Charged cells have Kumagai and Oba's correction, and vertical levels that of Gake et al., both in our own code, with the film's dielectric constants from perturbation theory in r²SCAN, at Γ in one to three of its cells.", "known_error": "In our tests, mostly on vacancies, H and main-group guests in oxides and nitrides, a site's thermodynamic level in HSE06 moved by 0.05 eV in VASP at the same structures (root mean square), by 0.2 in a cell four times as large, and by 0.2 with 60% more starts, which moved a mean of six sites by 0.1. Most hardly moved, and a few by 1 eV or more. Those starts moved HSE06's vertical levels by 0.4 eV, and formation energies in both HSE06 and r²SCAN by 0.2, apart from two sites in Si₃N₄. Where we compared them, HSE06's gaps of such cells lay from about 1.5 eV under measured ones (SiO₂ and AlN) to about 1 over (Nb₂O₅), so whether a level near an edge is in a real film's gap isn't settled.", "check_against_measurements": "In HSE06, eleven vertical levels in amorphous oxides were 0.9 eV from measured absorption, photoemission and detrapping energies (root mean square), which misses our bar of 0.6, though an absorption also has the attraction that these leave out. The error in a change was 1.2 eV, against 2.1 for predicting none. HSE06's thermodynamic levels in two silicate glasses failed against redox potentials in melts: under 80% of pairs were in order, and changes were worse than predicting none. A melt compensates each charge and these cells don't, and the errors follow the defect's charge, by about 1 eV for each unit.", "definitions": "A level is the Fermi level at which two relaxed charges are equal in energy, whatever barrier lies between them. A vertical level keeps the atoms of its first charge, and has no attraction between electron and hole. Each method's edges are its own highest filled and lowest empty levels of the same cell with nothing added. They can be tail states, and they and the film's own traps can lie on the miscoordinated atoms that a fast quench leaves. U is the level at which a charge gains an electron less that at which it loses one. It is given only at sites where every carrier is on or beside the defect, and the spin on the Si changes in both steps with no bond between anions made or broken, so its mean needn't be the difference of the mean levels. A carrier counts as spread if under about half of it lies in a sphere of 15 atoms' volume. So small a cell can't hold a shallow, hydrogen-like state. A state with no unpaired electron is spin-restricted. Each method has its own state of each charge, which is the lowest that it found, except that one with a spread carrier has to be 0.7 eV lower to count, and one with a carrier trapped elsewhere 0.5 eV. Charges that weren't tried can be lower, as the film itself can trap further carriers. A bond is any contact within 0.45 Å of the covalent radii's sum that no third atom bridges at over 80°. Formation energies have the Fermi level at the method's own valence edge, and exchange atoms with Si and hcp Hf. They leave out what the glass itself gained, where undoing the defect shows a gain. If the Si held all the change, its formal valence would be the charge plus 4. An atom's spin or share is that in its Voronoi cell.", "charges_tried": ["+1", "0", "−1", "−2"], "site": "2 of 6", "place_angstrom": [2.29, 0.39, 5.08], "bonds_of_the_Hf_that_was_there_in_r2scan": "O at 1.98, O at 2.05, O at 2.10, O at 2.10, O at 2.13, O at 2.15 Å", "the_host_cells_atoms_by_number_of_bonds_in_r2scan": {"Hf": {"5": 1, "6": 17, "7": 2}, "La": {"6": 1, "7": 10, "8": 9}, "O": {"3": 13, "4": 55, "5": 2}}, "structure_before_relaxing_made_from_the_r2scan_host": {"lattice_angstrom": [[11.857, -0.414, -0.099], [-0.416, 11.596, -0.217], [-0.102, -0.222, 11.508]], "positions_angstrom": {"Hf1": [1.47, 8.93, 4.31], "Hf2": [7.55, 11.41, 9.26], "Hf3": [8.25, 9.56, 6.83], "Hf4": [4.91, 8.23, 5.99], "Hf5": [11.11, 3.63, 7.07], "Hf6": [2.68, 2.45, 7.59], "Hf7": [8.72, 3.78, 10.34], "Hf8": [5.84, 8.78, 2.05], "Hf9": [3.91, 6.33, 3.32], "Hf10": [2.47, 0.66, 10.66], "Hf11": [2.04, 5.89, 6.21], "Hf12": [1.35, 3.38, 4.1], "Hf13": [3.97, 5.89, 11.33], "Hf14": [1.48, 6.65, 9.42], "Hf15": [10.89, 9.5, 9.53], "Hf16": [10.26, 7.0, 11.41], "Hf17": [7.69, -0.51, 4.3], "Hf18": [4.22, 3.43, 1.7], "Hf19": [9.77, 8.72, 3.21], "La20": [5.21, -0.06, 6.84], "La21": [10.74, 7.18, 7.08], "La22": [10.96, 1.38, 10.07], "La23": [7.7, 6.03, 5.31], "La24": [7.95, 2.4, 7.23], "La25": [4.32, 0.1, 2.28], "La26": [1.73, 8.95, 0.97], "La27": [7.31, 5.66, 1.47], "La28": [10.96, 5.64, 3.89], "La29": [11.07, 0.12, 6.3], "La30": [4.85, 9.31, 10.22], "La31": [5.19, 2.8, 4.82], "La32": [0.51, 0.69, 2.02], "La33": [8.5, 10.74, 0.86], "La34": [9.25, 2.46, 13.62], "La35": [2.11, 9.68, 7.72], "La36": [7.42, 7.18, 9.24], "La37": [0.96, 4.46, 0.63], "La38": [5.74, 2.06, 10.44], "La39": [5.1, 4.9, 7.87], "O40": [9.47, 7.31, 1.72], "O41": [0.18, 6.56, 11.34], "O42": [2.83, 4.45, 7.37], "O43": [2.36, 5.15, 4.14], "O44": [7.68, 3.36, 12.08], "O45": [3.18, 9.29, 5.47], "O46": [6.01, 6.85, 7.01], "O47": [8.44, 7.58, 7.09], "O48": [0.46, 4.56, 5.57], "O49": [6.06, 12.42, 8.31], "O50": [9.37, 10.76, 10.06], "O51": [0.77, 7.41, 5.57], "O52": [10.29, 9.56, 7.52], "O53": [0.75, -0.14, 9.64], "O54": [4.74, 2.51, 7.17], "O55": [2.75, 0.4, 7.08], "O56": [2.85, 7.63, 10.77], "O57": [10.05, 2.2, 6.11], "O58": [8.96, -0.02, 7.62], "O59": [8.43, 0.64, 2.88], "O60": [0.64, 10.4, 5.58], "O61": [9.88, 5.11, 6.14], "O62": [6.47, 9.71, 5.75], "O63": [8.68, 4.9, 3.2], "O64": [0.57, 1.38, 4.38], "O65": [9.73, 7.69, 9.58], "O66": [5.12, 4.34, 0.11], "O67": [0.5, 8.48, 9.04], "O68": [8.51, 1.71, 10.03], "O69": [-0.65, 9.48, 0.07], "O70": [7.18, 9.48, 8.64], "O71": [-0.2, 3.97, 2.82], "O72": [-0.09, 8.36, 3.09], "O73": [9.03, 10.28, 4.98], "O74": [2.38, 5.06, 10.33], "O75": [3.85, 6.52, 5.47], "O76": [6.32, 11.29, 10.86], "O77": [8.59, 5.75, 10.93], "O78": [9.68, 7.43, 4.75], "O79": [12.14, 5.31, 7.94], "O80": [10.36, 10.38, 2.35], "O81": [3.57, -0.82, 9.81], "O82": [5.65, 10.54, 3.06], "O83": [0.52, 2.46, 7.78], "O84": [4.5, 9.31, 7.7], "O85": [6.87, 8.73, 0.28], "O86": [2.62, 2.49, 5.44], "O87": [9.87, 3.48, 8.65], "O88": [2.58, 7.15, 7.83], "O89": [4.27, 9.59, 1.01], "O90": [10.33, 0.79, 12.39], "O91": [1.82, 11.26, 0.56], "O92": [6.94, 0.99, 5.46], "O93": [1.8, 10.71, 3.19], "O94": [10.45, 3.43, 11.41], "O95": [7.0, 3.92, 9.13], "O96": [7.82, 9.27, 2.79], "O97": [5.08, 6.91, 1.48], "O98": [4.06, 1.74, 0.41], "O99": [5.15, 4.68, 3.15], "O100": [6.73, 4.14, 6.11], "O101": [5.57, 7.63, 3.92], "O102": [2.45, 2.71, 2.51], "O103": [5.44, 2.16, 2.59], "O104": [2.64, 7.91, 2.95], "O105": [3.31, 2.07, 9.43], "O106": [3.05, 5.3, 1.53], "O107": [5.27, 6.45, 9.89], "O108": [12.99, 1.82, -0.18], "O109": [3.8, 12.15, 4.46], "Si110": [2.29, 0.39, 5.08]}}, "gap_in_hse06_ev": 5.18, "gap_in_r2scan_ev": 4.05, "levels": [{"charges": "+1/0", "above_valence_edge_in_hse06_ev": 0.6, "below_conduction_edge_in_hse06_ev": 4.59, "above_valence_edge_in_r2scan_ev": -0.23, "notes_on_hse06": ["Here the spin changes on the atoms beside the Si, and hardly on the Si itself."]}, {"charges": "0/−1", "above_valence_edge_in_hse06_ev": 4.32, "below_conduction_edge_in_hse06_ev": 0.86, "above_valence_edge_in_r2scan_ev": 3.47, "notes_on_hse06": ["Here a carrier lies mainly on the film's atoms beyond the defect's first neighbours at charge −1, in a trap that the film has anyway or that the defect made."]}, {"charges": "−1/−2", "above_valence_edge_in_hse06_ev": 4.27, "below_conduction_edge_in_hse06_ev": 0.91, "above_valence_edge_in_r2scan_ev": 3.55, "notes_on_hse06": ["Here a carrier lies mainly on the film's atoms beyond the defect's first neighbours at charge −1, in a trap that the film has anyway or that the defect made."]}, {"charges": "0/−2", "above_valence_edge_in_hse06_ev": 4.3, "below_conduction_edge_in_hse06_ev": 0.89, "above_valence_edge_in_r2scan_ev": 3.51}], "vertical_levels": [{"from_charge": "+1", "to_charge": "0", "above_valence_edge_in_hse06_ev": 2.53, "below_conduction_edge_in_hse06_ev": 2.65}, {"from_charge": "−2", "to_charge": "−1", "above_valence_edge_in_hse06_ev": 1.76, "below_conduction_edge_in_hse06_ev": 3.42}], "states_in_hse06": [{"charge": "+1", "unpaired_electrons": 1, "carriers": "on or beside the defect", "lowest_of_the_charges_tried_at_fermi_levels": "below 0.60 eV", "formation_energy_in_r2scan_ev": 2.75, "correction_included_in_hse06_ev": -0.12, "bonds_of_the_added_Si": "O at 1.66, O at 1.72, O at 1.73, O at 1.77, O at 1.78 Å", "atoms_with_most_spin": [{"atom": "O60", "spin": 0.57, "from_the_added_atom_angstrom": 1.8, "bonds": "Si at 1.78, Hf at 2.38, La at 2.64, La at 3.05 Å"}, {"atom": "O93", "spin": 0.41, "from_the_added_atom_angstrom": 1.8, "bonds": "Si at 1.77, Hf at 2.37, La at 2.63, La at 2.75 Å"}], "other_minima": [{"uncorrected_energy_over_this_in_hse06_ev": -0.1, "unpaired_electrons": 1, "carriers": "some trapped elsewhere in the film"}, {"uncorrected_energy_over_this_in_hse06_ev": 0.16, "unpaired_electrons": 1}], "unpaired_electrons_tried_in_either_method": [1], "starts": {"HSE06": 4, "r²SCAN": 12}, "largest_force_ev_per_angstrom": 0.022, "relaxed_positions_of_atoms_that_moved_over_0.15_angstrom": {"Hf1": [1.67, 8.77, 4.39], "Hf5": [11.01, 3.74, 6.99], "Hf6": [2.47, 2.37, 7.5], "Hf12": [1.2, 3.41, 4.0], "La25": [4.23, 0.12, 2.42], "La26": [1.78, 8.92, 0.8], "La27": [7.27, 5.44, 1.54], "La28": [10.85, 5.83, 3.86], "La29": [11.05, 0.45, 5.82], "La34": [9.44, 2.37, 13.93], "La35": [2.18, 9.67, 7.85], "La36": [7.46, 7.25, 9.42], "La38": [6.07, 2.04, 10.73], "La39": [5.07, 4.76, 7.96], "O40": [9.65, 7.29, 1.85], "O42": [2.79, 4.36, 7.24], "O43": [2.74, 4.85, 4.39], "O44": [7.84, 3.22, 12.09], "O45": [3.18, 9.66, 5.52], "O46": [5.64, 6.66, 6.7], "O47": [8.28, 7.49, 7.21], "O53": [0.82, -0.25, 9.73], "O54": [4.51, 2.44, 7.01], "O57": [9.89, 2.35, 6.04], "O60": [0.72, 10.71, 5.38], "O61": [9.89, 5.23, 6.02], "O64": [-0.36, 2.05, 3.8], "O68": [8.69, 1.73, 9.84], "O71": [0.0, 4.48, 2.7], "O72": [-0.08, 8.58, 3.35], "O75": [3.24, 7.16, 5.13], "O76": [6.5, 11.34, 10.87], "O78": [9.48, 7.61, 4.86], "O82": [5.53, 10.49, 3.16], "O83": [0.32, 2.49, 7.74], "O86": [1.73, 1.78, 5.35], "O87": [9.66, 3.84, 8.45], "O91": [1.91, 11.25, 0.71], "O93": [1.7, 10.99, 3.58], "O94": [10.66, 3.46, 11.06], "O95": [6.94, 3.79, 9.26], "O104": [2.58, 7.96, 2.78], "O105": [2.94, 2.03, 9.33], "O109": [3.59, 12.28, 4.59], "Si110": [2.48, 0.24, 5.31]}}, {"charge": "0", "unpaired_electrons": 0, "lowest_of_the_charges_tried_at_fermi_levels": "above 0.60 eV and below 4.30 eV", "formation_energy_in_r2scan_ev": 2.52, "bonds_of_the_added_Si": "O at 1.69, O at 1.71, O at 1.77, O at 1.77, O at 1.79 Å", "other_minima": [{"uncorrected_energy_over_this_in_hse06_ev": 0.24, "unpaired_electrons": 0}], "unpaired_electrons_tried_in_either_method": [0], "starts": {"HSE06": 2, "r²SCAN": 12}, "largest_force_ev_per_angstrom": 0.033, "relaxed_positions_of_atoms_that_moved_over_0.15_angstrom": {"Hf12": [1.48, 3.45, 4.13], "La20": [5.11, -0.06, 6.74], "La27": [7.42, 5.77, 1.48], "La29": [11.24, 0.16, 6.43], "La38": [5.52, 2.01, 10.19], "O42": [2.8, 4.57, 7.67], "O43": [2.06, 5.43, 3.97], "O44": [7.72, 3.48, 12.18], "O55": [2.52, 0.56, 6.77], "O60": [0.77, 10.47, 5.52], "O64": [1.05, 1.34, 4.62], "O76": [6.19, 11.29, 10.76], "O86": [2.91, 3.26, 5.48], "O93": [1.75, 10.8, 3.34], "O105": [3.18, 1.98, 9.37], "O109": [3.38, 12.23, 4.5], "Si110": [2.21, 0.16, 5.08]}}, {"charge": "−1", "unpaired_electrons": 1, "carriers": "some trapped elsewhere in the film", "formation_energy_in_r2scan_ev": 5.99, "correction_included_in_hse06_ev": 0.27, "bonds_of_the_added_Si": "O at 1.69, O at 1.71, O at 1.77, O at 1.78, O at 1.78 Å", "atoms_with_most_spin": [{"atom": "La28", "spin": 0.26, "from_the_added_atom_angstrom": 6.3, "bonds": "O at 2.39, O at 2.55, O at 2.55, O at 2.59, O at 2.67, O at 2.70, O at 2.86, O at 2.97 Å"}, {"atom": "La37", "spin": 0.18, "from_the_added_atom_angstrom": 6.4, "bonds": "O at 2.40, O at 2.44, O at 2.46, O at 2.51, O at 2.52, O at 2.65, O at 3.03 Å"}, {"atom": "Hf16", "spin": 0.13, "from_the_added_atom_angstrom": 7.2, "bonds": "O at 1.99, O at 2.04, O at 2.05, O at 2.06, O at 2.13 Å"}], "other_minima": [{"uncorrected_energy_over_this_in_hse06_ev": 0.24, "unpaired_electrons": 1}], "unpaired_electrons_tried_in_either_method": [1], "starts": {"HSE06": 3, "r²SCAN": 13}, "largest_force_ev_per_angstrom": 0.017, "relaxed_positions_of_atoms_that_moved_over_0.15_angstrom": {"La20": [5.12, -0.07, 6.73], "La23": [7.83, 5.96, 5.35], "La27": [7.45, 5.78, 1.49], "La28": [11.12, 5.68, 3.74], "La29": [11.25, 0.16, 6.46], "La32": [0.51, 0.82, 2.15], "La38": [5.5, 2.0, 10.17], "O40": [9.41, 7.45, 1.68], "O41": [0.24, 6.56, 11.12], "O42": [2.8, 4.59, 7.69], "O43": [2.04, 5.42, 3.93], "O44": [7.73, 3.48, 12.18], "O49": [6.08, 12.32, 8.18], "O55": [2.54, 0.56, 6.79], "O60": [0.77, 10.49, 5.54], "O61": [9.77, 5.08, 6.32], "O64": [1.05, 1.34, 4.67], "O71": [-0.21, 3.65, 2.91], "O76": [6.19, 11.29, 10.75], "O86": [2.89, 3.3, 5.52], "O93": [1.77, 10.84, 3.37], "O105": [3.16, 1.98, 9.38], "O109": [3.38, 12.27, 4.52], "Si110": [2.22, 0.18, 5.1]}}, {"charge": "−2", "unpaired_electrons": 0, "carriers": "on or beside the defect", "lowest_of_the_charges_tried_at_fermi_levels": "above 4.30 eV", "formation_energy_in_r2scan_ev": 9.54, "correction_included_in_hse06_ev": 0.66, "bonds_of_the_added_Si": "O at 1.66, O at 1.70, O at 1.73, La at 3.12 Å", "unpaired_electrons_tried_in_either_method": [0, 2], "starts": {"HSE06": 1, "r²SCAN": 28}, "largest_force_ev_per_angstrom": 0.04, "relaxed_positions_of_atoms_that_moved_over_0.15_angstrom": {"Hf12": [1.24, 3.43, 3.95], "La21": [10.87, 7.37, 6.92], "La25": [4.16, 0.04, 2.37], "La27": [7.28, 5.44, 1.56], "La29": [11.17, 0.07, 5.44], "La32": [0.61, 0.56, 2.07], "La33": [8.41, 10.87, 0.86], "La34": [9.56, 2.4, 13.72], "La37": [0.98, 4.51, 0.46], "O43": [2.54, 5.0, 4.19], "O44": [7.77, 3.22, 12.11], "O51": [0.78, 7.22, 5.37], "O52": [10.17, 9.56, 7.66], "O54": [4.64, 2.51, 7.04], "O55": [2.64, 0.48, 6.98], "O57": [10.13, 2.14, 6.23], "O58": [8.77, -0.06, 7.59], "O60": [0.32, 9.81, 5.83], "O64": [-0.27, 2.06, 3.79], "O68": [8.59, 1.69, 9.89], "O69": [-0.75, 9.54, 0.22], "O71": [-0.03, 4.44, 2.61], "O80": [10.56, 10.53, 2.98], "O83": [0.57, 2.73, 8.08], "O86": [2.27, 2.46, 5.5], "O87": [9.79, 3.64, 8.59], "O93": [1.76, 10.36, 2.87], "O96": [7.82, 9.39, 2.7], "O104": [2.56, 7.74, 2.95], "O109": [3.56, 12.25, 4.55], "Si110": [2.4, 0.78, 5.29]}}]}